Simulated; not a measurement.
{"formula": "Na5Er4Si4O16F", "space_group": "I-4", "property": "band gap", "method": {"name": "HSE06, without phonons or spin–orbit coupling", "program": "our DFT code"}, "notes": ["HSE06's band edges were sought on its k-mesh, at points where the ground state's bands lie at or near their edges, and where its own levels pointed to a narrower gap. So a place that symmetry doesn't fix is usually taken from those bands, and is only rough.", "Real 4f levels can lie within the gap, and absorb light below it.", "Coordinates of k are in the reciprocal axes of the conventional cell.", "The remaining notes are on the crystal's structure and ground state.", "Er is calculated as trivalent, with its 4f electrons held in the core, so their moment and levels are left out. Its PAW file is pslibrary's, regenerated with an added f projector that was set by agreement with VASP."], "values": {"band_gap_eV": 6.73, "gap_type": "indirect", "valence_top_at": "near k = (0, 0, 0.18)", "conduction_bottom_at": "Γ", "least_direct_gap_eV": 6.79, "least_direct_gap_at": "Γ"}, "structure": {"cell": {"a": 11.447, "c": 5.369}, "sites": [["Na", "2a", 0, 0, 0], ["Na", "8g", 0.0893, 0.3948, 0.4906], ["Er", "8g", 0.1151, 0.8185, 0.4755], ["Si", "8g", 0.1043, 0.2469, 0.9885], ["O", "8g", 0.0331, 0.2057, 0.7409], ["O", "8g", 0.0489, 0.1852, 0.2339], ["O", "8g", 0.1107, 0.3882, 0.0163], ["O", "8g", 0.2038, 0.7623, 0.071], ["F", "2b", 0, 0, 0.5]], "relaxed_in": "r²SCAN", "starting_structure": "a calculated one from the Materials Project"}, "ground_state": {"method": "r²SCAN", "program": "our DFT code", "energy_above_hull_meV_per_atom": 3, "band_gap_eV": 5.73, "magnetic_order_without_4f_moments": "none"}, "notes_on_the_results": {"notes": ["At their nearest, the two edges' k-points lie 0.21 Å⁻¹ apart."], "on_the_method": {"known_error": "In our tests on 19 crystals other than halides to which it gave over 6 eV, HSE06 missed the measured gap, mostly an edge of absorption, by 0.65 eV on average, and was usually too narrow."}}, "run_times": {"this_property": ["Our DFT code, HSE06 single point with band energies (30 atoms, 24 k-points, bands at 1 k-point): 2.1 min on 16 vCPUs (AMD EPYC)."]}}